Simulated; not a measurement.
{"material": "P-3m1 TiSe₂(0001) on P4/mmm FePt(101)", "family": "joints between two conductors", "design": {"substrate": "FePt", "film": "TiSe2", "fit": 1}, "method": "One abrupt interface between two stoichiometric slabs in vacuum, at 0 K, with the film strained to the substrate. Indices are on the axes of each space group's standard setting. Each crystal was relaxed beforehand in r²SCAN+rVV10 in VASP. The learned potential PET-MAD ranked its faces and endings, and with D3 chose the arrangement, and but for magnetic metals and some other magnets set the film's thinning and inner displacements and each slab's far face, which DFT holds as they are. r²SCAN+rVV10 in our DFT code (PAW, 480 eV, dipole correction) relaxed up to 6 Å on each side of the interface, and the same atoms of each slab alone, for up to three pairs of endings. The values are those of the pair with the highest work of separation less the cost of its two cuts, which is the potential's less what the bare slabs gain in DFT.", "check_against_measurements": {"summary": "The works were compared with published values for 30 pairs. The 6 pairs of solid elements, whose values rest on estimated surface energies, were 0.27 J/m² off (root mean square), but the 24 of a metal on a carbide, nitride or boride, mostly measured as liquid drops and then raised by 28% (the median by which the solid metals' calculated surface energies exceed their liquids' measured surface tensions), were 1.3 J/m² too high on average, and their differences hardly beat predicting none (1.15 against 1.26 J/m²). The work functions of 41 faces, nearly all of elements, were 0.31 eV off, and 0.11 eV too low on average. Works between other compounds, and the distance, are unchecked. About a fifth of the library was added after this comparison: most of its magnets, ordered alloys and semimetals, every crystal of over 24 atoms, and those with Pr, Nd or a noble gas.", "properties": {"work of separation": {"bar": "missed, with an error in a change of 1.18 J/m², against a bar of 0.45 and 1.44 for predicting no change", "least_change_taken_as_resolved": "1.45 J/m²"}, "contact potential": {"bar": "missed, with an error in a change of 0.41 eV, against a bar of 0.30 and 0.82 for predicting no change", "least_change_taken_as_resolved": "0.45 eV"}}}, "warnings": ["Nothing tests how far the two crystals would react in time, or whether this interface could be grown. Other faces, endings or oxygen contents can give very different values."], "caution": "Some of these results are doubtful; see the notes after them.", "substrate": {"formula": "FePt", "space_group": "P4/mmm", "lattice_lengths_A": [2.727, 2.727, 3.709], "face": "(101)", "cells_in_the_ending": 1, "outer_planes_before_relaxing": "FePt, FePt at 2.2 Å", "on_the_relaxed_bare_face": "each element's outermost atom lies at a depth of 0.0 Å for Fe and 0.2 Å for Pt", "bare_work_function_eV": 4.88}, "film": {"formula": "TiSe2", "space_group": "P-3m1", "lattice_lengths_A": [3.546, 3.546, 6.074], "face": "(0001)", "cells_in_the_ending": 1, "outer_planes_before_relaxing": "Se, Ti at 1.5 Å", "on_the_relaxed_bare_face": "each element's outermost atom lies at a depth of 0.0 Å for Se and 1.5 Å for Ti", "note": "The lattice lengths are the unstrained crystal's, and the bare levels the strained film's.", "bare_work_function_eV": 5.48}, "fit": "7 cells of TiSe₂(0001) on 6 of FePt(101), with [1-540] along [10-1], in 75.3 Å² and 114 atoms; the film is strained by +0.7% and −1.9% in the plane and +1.1% along its normal", "values": {"work_of_separation_J_per_m2": 1.23, "shortest_distance_across_A": 2.49, "contact_potential_eV": 0.6}, "standard_errors": {}, "definitions": {"work_of_separation_J_per_m2": "The energy to part the interface into two relaxed slabs, with the film still strained.", "shortest_distance_across_A": "The shortest distance between an atom of the substrate and one of the film.", "contact_potential_eV": "The film's work function less the substrate's, on the bare faces that join."}, "search": ["the learned potential PET-MAD, with D3's dispersion, relaxed 32 placings, and has a work of separation of 1.39 J/m² for this one", "FePt ends, before relaxing and in one cell of its face, in FePt, FePt at 2.2 Å", "TiSe₂ ends, before relaxing and in one cell of its face, in Se, Ti at 1.5 Å", "FePt's (101) is (111) on the fcc-like axes that are often used for it", "the potential has no spin, and was given Cr in place of Fe", "in the search, ferromagnetic FePt kept its bulk's structure throughout"], "other_endings": [], "bonding": "shortest distance across 2.49 Å (Se–Pt, the film's atom first); contacts within 1.17 times their covalent radii and 0.7 Å of both atoms' shortest: Se–Pt 6.6 per nm² at 2.49–2.90 Å, Se–Fe 8.0 per nm² at 2.51–2.89 Å", "structure": {"cell_A": [[0.0, 9.208, 0.0], [-8.182, -4.604, 0.0], [0.0, 0.0, 35.84]], "symbols": "Fe Pt Fe Pt Fe Pt Fe Pt Fe Pt Fe Pt Fe Pt Fe Pt Fe Pt Fe Pt Fe Pt Fe Pt Fe Pt Fe Pt Fe Pt Fe Pt Fe Pt Fe Pt Fe Pt Fe Pt Fe Pt Fe Pt Fe Pt Fe Pt Fe Pt Fe Pt Fe Pt Fe Pt Fe Pt Fe Pt Fe Pt Fe Pt Fe Pt Fe Pt Fe Pt Fe Pt Se Ti Se Se Ti Se Se Ti Se Se Ti Se Se Ti Se Se Ti Se Se Ti Se Se Ti Se Se Ti Se Se Ti Se Se Ti Se Se Ti Se Se Ti Se Se Ti Se", "substrate_atoms": 72, "positions_from_the_learned_potential_A": [[-5.45, 1.13, 6.74], [-4.09, 3.43, 6.74], [-5.45, 2.75, 8.94], [-4.09, 0.44, 8.94], [-5.45, 4.36, 11.13], [-4.09, 2.06, 11.13], [-5.45, 1.37, 13.33], [-4.09, 3.67, 13.33], [-5.45, 2.99, 15.53], [-4.09, 0.69, 15.53], [-5.45, 0.0, 17.72], [-4.09, 2.3, 17.72], [-5.45, 5.73, 6.74], [-4.09, -1.17, 6.74], [-5.45, -1.86, 8.94], [-4.09, 5.05, 8.94], [-5.45, -0.24, 11.13], [-4.09, 6.66, 11.13], [-5.45, 5.98, 13.33], [-4.09, -0.93, 13.33], [-5.45, -1.62, 15.53], [-4.09, 5.29, 15.53], [-5.45, 4.6, 17.72], [-4.09, -2.3, 17.72], [-2.73, 1.13, 6.74], [-1.36, 3.43, 6.74], [-2.73, 2.75, 8.94], [-1.36, 0.44, 8.94], [-2.73, 4.36, 11.13], [-1.36, 2.06, 11.13], [-2.73, 1.37, 13.33], [-1.36, 3.67, 13.33], [-2.73, 2.99, 15.53], [-1.36, 0.69, 15.53], [-2.73, 0.0, 17.72], [-1.36, 2.3, 17.72], [-2.73, 5.73, 6.74], [-1.36, 8.04, 6.74], [-2.73, 7.35, 8.94], [-1.36, 5.05, 8.94], [-2.73, -0.24, 11.13], [-1.36, 6.66, 11.13], [-2.73, 5.98, 13.33], [-1.36, 8.28, 13.33], [-2.73, 7.59, 15.53], [-1.36, 5.29, 15.53], [-2.73, 4.6, 17.72], [-1.36, 6.91, 17.72], [0.0, 1.13, 6.74], [-6.82, -1.17, 6.74], [0.0, 2.75, 8.94], [-6.82, 5.05, 8.94], [0.0, 4.36, 11.13], [-6.82, -2.54, 11.13], [0.0, 1.37, 13.33], [-6.82, -0.93, 13.33], [0.0, 2.99, 15.53], [-6.82, 5.29, 15.53], [0.0, 0.0, 17.72], [-6.82, -2.3, 17.72], [0.0, 5.73, 6.74], [-6.82, 3.43, 6.74], [0.0, 7.35, 8.94], [-6.82, 0.44, 8.94], [0.0, 8.96, 11.13], [-6.82, 2.06, 11.13], [0.0, 5.98, 13.33], [-6.82, 3.67, 13.33], [0.0, 7.59, 15.53], [-6.82, 0.69, 15.53], [0.0, 4.6, 17.72], [-6.82, 2.3, 17.72], [-4.91, 4.71, 29.1], [-4.52, 2.74, 27.57], [-2.96, 4.03, 26.05], [-4.92, 4.66, 23.13], [-4.48, 2.73, 21.57], [-2.9, 4.11, 20.1], [-7.25, -1.87, 29.1], [-6.86, -3.84, 27.57], [-5.29, -2.55, 26.05], [-7.21, -1.89, 23.13], [-6.84, -3.85, 21.64], [-5.23, -2.58, 20.07], [-3.75, -1.21, 29.1], [-3.36, 6.02, 27.57], [-1.79, 7.32, 26.05], [-3.76, -1.2, 23.15], [-3.31, 6.0, 21.76], [-1.72, 7.24, 20.16], [-1.41, 5.37, 29.1], [-1.02, 3.39, 27.57], [-7.63, 0.08, 26.05], [-1.36, 5.33, 23.2], [-1.0, 3.32, 21.69], [-7.67, 0.04, 20.08], [-6.08, 1.42, 29.1], [-5.69, -0.55, 27.57], [-4.12, 0.74, 26.05], [-6.01, 1.4, 23.09], [-5.67, -0.59, 21.58], [-4.11, 0.68, 19.85], [-2.58, 2.08, 29.1], [-2.19, 0.1, 27.57], [-0.62, 1.4, 26.05], [-2.6, 2.04, 23.1], [-2.19, 0.04, 21.61], [-0.66, 1.34, 20.02], [-0.24, 8.66, 29.1], [-8.03, 2.08, 27.57], [-6.46, 3.37, 26.05], [-0.23, 8.66, 23.12], [-7.99, 2.04, 21.71], [-6.45, 3.38, 19.95]], "relaxed_positions_A": [[-5.45, 1.13, 6.74], [-4.09, 3.43, 6.74], [-5.45, 2.75, 8.94], [-4.09, 0.44, 8.94], [-5.45, 4.36, 11.13], [-4.09, 2.06, 11.13], [-5.46, 1.38, 13.35], [-4.1, 3.67, 13.3], [-5.46, 2.93, 15.49], [-4.12, 0.62, 15.52], [-5.46, -0.04, 17.76], [-4.1, 2.3, 17.64], [-5.45, 5.73, 6.74], [-4.09, -1.17, 6.74], [-5.45, -1.86, 8.94], [-4.09, 5.05, 8.94], [-5.45, -0.24, 11.13], [-4.09, 6.66, 11.13], [-5.47, 5.98, 13.33], [-4.1, -0.93, 13.31], [-5.46, -1.67, 15.48], [-4.1, 5.23, 15.5], [-5.51, 4.54, 17.64], [-4.16, -2.37, 17.68], [-2.73, 1.13, 6.74], [-1.36, 3.43, 6.74], [-2.73, 2.75, 8.94], [-1.36, 0.44, 8.94], [-2.73, 4.36, 11.13], [-1.36, 2.06, 11.13], [-2.74, 1.38, 13.34], [-1.37, 3.69, 13.32], [-2.73, 2.94, 15.52], [-1.4, 0.62, 15.5], [-2.79, -0.06, 17.7], [-1.36, 2.27, 17.65], [-2.73, 5.73, 6.74], [-1.36, 8.04, 6.74], [-2.73, 7.35, 8.94], [-1.36, 5.05, 8.94], [-2.73, -0.24, 11.13], [-1.36, 6.66, 11.13], [-2.74, 5.98, 13.34], [-1.38, 8.27, 13.31], [-2.77, 7.54, 15.54], [-1.38, 5.26, 15.55], [-2.75, 4.53, 17.68], [-1.41, 6.88, 17.73], [0.0, 1.13, 6.74], [-6.82, -1.17, 6.74], [0.0, 2.75, 8.94], [-6.82, 5.05, 8.94], [0.0, 4.36, 11.13], [-6.82, -2.54, 11.13], [-0.02, 1.38, 13.34], [-6.83, -0.91, 13.32], [-0.03, 2.93, 15.48], [-6.84, 5.22, 15.48], [-0.02, -0.04, 17.66], [-6.84, -2.28, 17.59], [0.0, 5.73, 6.74], [-6.82, 3.43, 6.74], [0.0, 7.35, 8.94], [-6.82, 0.44, 8.94], [0.0, 8.96, 11.13], [-6.82, 2.06, 11.13], [-0.01, 5.98, 13.36], [-6.83, 3.66, 13.3], [-0.04, 7.54, 15.52], [-6.84, 0.64, 15.56], [0.01, 4.58, 17.73], [-6.82, 2.31, 17.69], [-4.91, 4.71, 29.26], [-4.52, 2.73, 27.73], [-2.95, 4.03, 26.21], [-4.91, 4.65, 23.16], [-4.46, 2.68, 21.66], [-2.9, 4.03, 20.16], [-7.24, -1.87, 29.26], [-6.85, -3.84, 27.73], [-5.28, -2.55, 26.21], [-7.19, -1.95, 23.17], [-6.81, -3.89, 21.6], [-5.2, -2.56, 20.08], [-3.74, -1.21, 29.26], [-3.35, 6.02, 27.73], [-1.78, 7.31, 26.21], [-3.71, -1.24, 23.2], [-3.3, 5.97, 21.75], [-1.71, 7.23, 20.18], [-1.4, 5.36, 29.26], [-1.01, 3.39, 27.73], [-7.62, 0.08, 26.21], [-1.36, 5.31, 23.23], [-0.97, 3.31, 21.73], [-7.62, 0.03, 20.18], [-6.07, 1.42, 29.26], [-5.69, -0.56, 27.73], [-4.12, 0.74, 26.21], [-6.01, 1.37, 23.19], [-5.65, -0.61, 21.69], [-4.09, 0.68, 20.05], [-2.57, 2.08, 29.26], [-2.18, 0.1, 27.73], [-0.61, 1.4, 26.21], [-2.55, 2.02, 23.18], [-2.15, 0.03, 21.68], [-0.63, 1.36, 20.07], [-0.23, 8.65, 29.26], [-8.02, 2.07, 27.73], [-6.45, 3.37, 26.21], [-0.19, 8.64, 23.17], [-7.98, 2.02, 21.77], [-6.44, 3.28, 20.08]], "largest_force_eV_per_A": 0.068}, "notes_on_the_results": {"warnings": ["TiSe₂ has few states at its Fermi level, which its faces, strain or doping can therefore move, and it's calculated without spin–orbit coupling."]}, "run_times": ["structure search with the learned potential PET-MAD and D3 (114 atoms): 178 s on 16 vCPUs (AMD EPYC).", "r²SCAN+rVV10 relaxation of a slab in our DFT code, 3 runs (42 to 114 atoms): 48 to 1,052 s each on 16 vCPUs (AMD EPYC).", "r²SCAN+rVV10 single point of a slab in our DFT code, 2 runs (72 to 114 atoms): 408 to 644 s each on 60 vCPUs (Intel Xeon).", "r²SCAN+rVV10 single point of a slab in our DFT code (42 atoms): 60 s on 16 vCPUs (AMD EPYC).", "r²SCAN+rVV10 single point of a slab in our DFT code, with no result as it stopped with an error, 2 runs: 373 to 588 s each on 16 vCPUs (AMD EPYC, Intel Xeon)."]}